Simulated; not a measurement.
{"series": "A free film of Hf0.5Zr0.5O2 with faces that come from the fluorite cube's {111}, 2 layers of cations thick, at its crystal's own lattice, with 4 × (O replaced by 2 F) on each face of the cell", "what_changes": "the phase and its face", "about": "These values are gathered from the members' own records, and the series may have further members that aren't given here. A pair of members is compared in the methods that have both. The methods disagree on it if two put it in opposite orders, each by more than any stated margin, and it's otherwise too close to tell if one is within that margin. Signs are counted likewise. A percentage is null where the mean size is within the margin. Agreement between methods doesn't show that they're right.", "quantities": [{"quantity": "the mean surface energy of its two faces, against free HF and H2O at 0 K, in J/m²", "methods_and_checks": ["Single points, in VASP unless another code is named, on r²SCAN+rVV10 structures that the learned potential PET-MAD searched, at 0 K with static nuclei. One-shot HSE06 is HSE06's energy and levels on r²SCAN+rVV10's orbitals, without self-consistency. It hasn't been checked against measurements. A search with twice the effort, from another seed, found a lower form, by over 0.02 J/m², in 3 of 34 films with an ending or moved ions that keep their phase. The largest gain was 0.09 J/m², or 8% of their mean surface energy. The records give the forms so found, but a film with no such start may have missed as much."], "members": [{"member": "monoclinic (P2₁/c), (-111)", "note": "It lies on another cut of the crystal than the one that breaks the fewest bonds, on which it ended higher or left its phase. Its cut leaves part of a rumpled layer on each face, so each of its layers here joins parts of two. Like films may lie on either cut, and a difference between them can be mainly due to that. The bare film that its change counts from lies on another cut of the crystal, so that change includes rearranging the film from one cut to the other. Its cut leaves two unlike faces.", "r²SCAN+rVV10": -1.138, "r²SCAN": -1.281, "PBEsol": -1.054, "LDA": -1.174, "one-shot HSE06": -1.117, "HSE06": -1.123}, {"member": "monoclinic (P2₁/c), (111)", "note": "A film that we count as having left this phase is 0.16 J/m² lower in r²SCAN+rVV10. Any faces with which it leaves its phase are passed over, so its faces needn't be those that it has at other thicknesses.", "r²SCAN+rVV10": -0.768, "r²SCAN": -0.875, "PBEsol": -0.666, "LDA": -0.827, "one-shot HSE06": -0.685, "HSE06": -0.691}, {"member": "polar orthorhombic (Pca2₁), (111)", "note": "Its faces have over 11 μC/cm² of uncancelled charge. It was cut through a plane of cations, which left at least one face grooved or stepped, with its outer plane only partly filled. Its layers here are equal groups of cations in order of their heights as cut, and one may span two planes. It's so thin that our marks say little about its phase. It lies on another cut of the crystal than the one that breaks the fewest bonds, on which it ended higher or left its phase. Like films may lie on either cut, and a difference between them can be mainly due to that. The bare film that its change counts from lies on another cut of the crystal, so that change includes rearranging the film from one cut to the other. Its polar shift is only rough, and can be off by up to 40% of the crystal's. It's taken from its middle cations' bonded anions alone, as the film is too thin or too rearranged for their whole cages."}, {"member": "tetragonal (P4₂/nmc), (101)", "note": "It has left its phase, as it was cut."}], "agreement": {"margin": 0.02, "all methods": {"on_each_member's_sign": {"agree": 2, "disagree": 0}, "on_each_pair's_order": {"agree": 1, "disagree": 0}}, "r²SCAN against r²SCAN+rVV10": {"on_each_member's_sign": {"agree": 2, "disagree": 0}, "on_each_pair's_order": {"agree": 1, "disagree": 0}, "mean_difference": -0.125, "mean_absolute_difference_as_percent_of_the_mean_size": 13.1, "mean_absolute_difference_in_changes_between_members_as_percent_of_their_mean_size": 9.7}, "PBEsol against r²SCAN+rVV10": {"on_each_member's_sign": {"agree": 2, "disagree": 0}, "on_each_pair's_order": {"agree": 1, "disagree": 0}, "mean_difference": 0.093, "mean_absolute_difference_as_percent_of_the_mean_size": 9.8, "mean_absolute_difference_in_changes_between_members_as_percent_of_their_mean_size": 4.9}, "LDA against r²SCAN+rVV10": {"on_each_member's_sign": {"agree": 2, "disagree": 0}, "on_each_pair's_order": {"agree": 1, "disagree": 0}, "mean_difference": -0.0475, "mean_absolute_difference_as_percent_of_the_mean_size": 5.0, "mean_absolute_difference_in_changes_between_members_as_percent_of_their_mean_size": 6.2}, "one-shot HSE06 against r²SCAN+rVV10": {"on_each_member's_sign": {"agree": 2, "disagree": 0}, "on_each_pair's_order": {"agree": 1, "disagree": 0}, "mean_difference": 0.052, "mean_absolute_difference_as_percent_of_the_mean_size": 5.5, "mean_absolute_difference_in_changes_between_members_as_percent_of_their_mean_size": 16.8}, "HSE06 against r²SCAN+rVV10": {"on_each_member's_sign": {"agree": 2, "disagree": 0}, "on_each_pair's_order": {"agree": 1, "disagree": 0}, "mean_difference": 0.046, "mean_absolute_difference_as_percent_of_the_mean_size": 4.8, "mean_absolute_difference_in_changes_between_members_as_percent_of_their_mean_size": 16.8}}}, {"quantity": "the film's energy over the compound's usual crystal, against free HF and H2O at 0 K, in meV per cation", "methods_and_checks": ["Single points, in VASP unless another code is named, on r²SCAN+rVV10 structures that the learned potential PET-MAD searched, at 0 K with static nuclei. One-shot HSE06 is HSE06's energy and levels on r²SCAN+rVV10's orbitals, without self-consistency. It hasn't been checked against measurements. A search with twice the effort, from another seed, found a lower form, by over 0.02 J/m², in 3 of 34 films with an ending or moved ions that keep their phase. The largest gain was 0.09 J/m², or 8% of their mean surface energy. The records give the forms so found, but a film with no such start may have missed as much."], "members": [{"member": "monoclinic (P2₁/c), (-111)", "note": "It lies on another cut of the crystal than the one that breaks the fewest bonds, on which it ended higher or left its phase. Its cut leaves part of a rumpled layer on each face, so each of its layers here joins parts of two. Like films may lie on either cut, and a difference between them can be mainly due to that. The bare film that its change counts from lies on another cut of the crystal, so that change includes rearranging the film from one cut to the other. Its cut leaves two unlike faces.", "r²SCAN+rVV10": -781.0, "r²SCAN": -878.7, "PBEsol": -723.0, "LDA": -805.2, "one-shot HSE06": -766.6, "HSE06": -770.6}, {"member": "monoclinic (P2₁/c), (111)", "note": "A film that we count as having left this phase is 0.16 J/m² lower in r²SCAN+rVV10. Any faces with which it leaves its phase are passed over, so its faces needn't be those that it has at other thicknesses.", "r²SCAN+rVV10": -587.0, "r²SCAN": -668.8, "PBEsol": -509.3, "LDA": -631.9, "one-shot HSE06": -523.8, "HSE06": -527.8}, {"member": "polar orthorhombic (Pca2₁), (111)", "note": "Its faces have over 11 μC/cm² of uncancelled charge. It was cut through a plane of cations, which left at least one face grooved or stepped, with its outer plane only partly filled. Its layers here are equal groups of cations in order of their heights as cut, and one may span two planes. It's so thin that our marks say little about its phase. It lies on another cut of the crystal than the one that breaks the fewest bonds, on which it ended higher or left its phase. Like films may lie on either cut, and a difference between them can be mainly due to that. The bare film that its change counts from lies on another cut of the crystal, so that change includes rearranging the film from one cut to the other. Its polar shift is only rough, and can be off by up to 40% of the crystal's. It's taken from its middle cations' bonded anions alone, as the film is too thin or too rearranged for their whole cages.", "r²SCAN+rVV10": -727.5, "r²SCAN": -837.5, "PBEsol": -678.9, "LDA": -752.7, "one-shot HSE06": -756.3, "HSE06": -760.5}, {"member": "tetragonal (P4₂/nmc), (101)", "note": "It has left its phase, as it was cut.", "r²SCAN+rVV10": -804.5, "r²SCAN": -901.4, "PBEsol": -714.1, "LDA": -832.8, "one-shot HSE06": -791.4, "HSE06": -796.2}], "agreement": {"margin": 3.0, "all methods": {"on_each_member's_sign": {"agree": 4, "disagree": 0}, "on_each_pair's_order": {"agree": 5, "disagree": 1}}, "r²SCAN against r²SCAN+rVV10": {"on_each_member's_sign": {"agree": 4, "disagree": 0}, "on_each_pair's_order": {"agree": 6, "disagree": 0}, "mean_difference": -96.6, "mean_absolute_difference_as_percent_of_the_mean_size": 13.3, "mean_absolute_difference_in_changes_between_members_as_percent_of_their_mean_size": 12.1}, "PBEsol against r²SCAN+rVV10": {"on_each_member's_sign": {"agree": 4, "disagree": 0}, "on_each_pair's_order": {"agree": 5, "disagree": 1}, "mean_difference": 68.7, "mean_absolute_difference_as_percent_of_the_mean_size": 9.5, "mean_absolute_difference_in_changes_between_members_as_percent_of_their_mean_size": 20.6}, "LDA against r²SCAN+rVV10": {"on_each_member's_sign": {"agree": 4, "disagree": 0}, "on_each_pair's_order": {"agree": 6, "disagree": 0}, "mean_difference": -30.7, "mean_absolute_difference_as_percent_of_the_mean_size": 4.2, "mean_absolute_difference_in_changes_between_members_as_percent_of_their_mean_size": 9.2}, "one-shot HSE06 against r²SCAN+rVV10": {"on_each_member's_sign": {"agree": 4, "disagree": 0}, "on_each_pair's_order": {"agree": 6, "disagree": 0}, "mean_difference": 15.5, "mean_absolute_difference_as_percent_of_the_mean_size": 4.1, "mean_absolute_difference_in_changes_between_members_as_percent_of_their_mean_size": 39.3}, "HSE06 against r²SCAN+rVV10": {"on_each_member's_sign": {"agree": 4, "disagree": 0}, "on_each_pair's_order": {"agree": 6, "disagree": 0}, "mean_difference": 11.2, "mean_absolute_difference_as_percent_of_the_mean_size": 3.8, "mean_absolute_difference_in_changes_between_members_as_percent_of_their_mean_size": 39.5}}}, {"quantity": "the film's gap, in eV", "methods_and_checks": ["Single points, in VASP unless another code is named, on r²SCAN+rVV10 structures that the learned potential PET-MAD searched, at 0 K with static nuclei. One-shot HSE06 is HSE06's energy and levels on r²SCAN+rVV10's orbitals, without self-consistency. The crystals' ionisation energies in HSE06, one-shot or self-consistent, against 9 from photoemission on oxides and GaN: 7% off on average (our mark is 10%), and 3 are too large in size; the changes between them are 71% off (mark 50%), and 24 of 27 go the right way. This missed our marks. A search with twice the effort, from another seed, found a lower form, by over 0.02 J/m², in 3 of 34 films with an ending or moved ions that keep their phase. The largest gain was 0.09 J/m², or 8% of their mean surface energy. The records give the forms so found, but a film with no such start may have missed as much. One-shot gaps are wider than self-consistent ones by 10% in TiO2, 32% in CeO2, and within 5% of them in our other compounds that had both."], "members": [{"member": "monoclinic (P2₁/c), (-111)", "note": "It lies on another cut of the crystal than the one that breaks the fewest bonds, on which it ended higher or left its phase. Its cut leaves part of a rumpled layer on each face, so each of its layers here joins parts of two. Like films may lie on either cut, and a difference between them can be mainly due to that. The bare film that its change counts from lies on another cut of the crystal, so that change includes rearranging the film from one cut to the other. Its cut leaves two unlike faces.", "r²SCAN+rVV10": 5.12, "one-shot HSE06": 6.4, "HSE06": 6.3}, {"member": "monoclinic (P2₁/c), (111)", "note": "A film that we count as having left this phase is 0.16 J/m² lower in r²SCAN+rVV10. Any faces with which it leaves its phase are passed over, so its faces needn't be those that it has at other thicknesses.", "r²SCAN+rVV10": 5.03, "one-shot HSE06": 6.41, "HSE06": 6.3}, {"member": "polar orthorhombic (Pca2₁), (111)", "note": "Its faces have over 11 μC/cm² of uncancelled charge. It was cut through a plane of cations, which left at least one face grooved or stepped, with its outer plane only partly filled. Its layers here are equal groups of cations in order of their heights as cut, and one may span two planes. It's so thin that our marks say little about its phase. It lies on another cut of the crystal than the one that breaks the fewest bonds, on which it ended higher or left its phase. Like films may lie on either cut, and a difference between them can be mainly due to that. The bare film that its change counts from lies on another cut of the crystal, so that change includes rearranging the film from one cut to the other. Its polar shift is only rough, and can be off by up to 40% of the crystal's. It's taken from its middle cations' bonded anions alone, as the film is too thin or too rearranged for their whole cages.", "r²SCAN+rVV10": 5.47, "one-shot HSE06": 6.77, "HSE06": 6.67}, {"member": "tetragonal (P4₂/nmc), (101)", "note": "It has left its phase, as it was cut.", "r²SCAN+rVV10": 5.38, "one-shot HSE06": 6.74, "HSE06": 6.64}], "agreement": {"margin": 0.05, "all methods": {"on_each_member's_sign": {"agree": 4, "disagree": 0}, "on_each_pair's_order": {"agree": 4, "disagree": 0, "too_close_to_tell": 2}}, "one-shot HSE06 against r²SCAN+rVV10": {"on_each_member's_sign": {"agree": 4, "disagree": 0}, "on_each_pair's_order": {"agree": 4, "disagree": 0, "too_close_to_tell": 2}, "mean_difference": 1.33, "mean_absolute_difference_as_percent_of_the_mean_size": 25.3, "mean_absolute_difference_in_changes_between_members_as_percent_of_their_mean_size": 22.8}, "HSE06 against r²SCAN+rVV10": {"on_each_member's_sign": {"agree": 4, "disagree": 0}, "on_each_pair's_order": {"agree": 4, "disagree": 0, "too_close_to_tell": 2}, "mean_difference": 1.23, "mean_absolute_difference_as_percent_of_the_mean_size": 23.4, "mean_absolute_difference_in_changes_between_members_as_percent_of_their_mean_size": 20.9}}}, {"quantity": "the crystal's ionisation energy through the film's faces, as their mean, in eV", "methods_and_checks": ["Single points, in VASP unless another code is named, on r²SCAN+rVV10 structures that the learned potential PET-MAD searched, at 0 K with static nuclei. One-shot HSE06 is HSE06's energy and levels on r²SCAN+rVV10's orbitals, without self-consistency. The crystals' ionisation energies in HSE06, one-shot or self-consistent, against 9 from photoemission on oxides and GaN: 7% off on average (our mark is 10%), and 3 are too large in size; the changes between them are 71% off (mark 50%), and 24 of 27 go the right way. This missed our marks. A search with twice the effort, from another seed, found a lower form, by over 0.02 J/m², in 3 of 34 films with an ending or moved ions that keep their phase. The largest gain was 0.09 J/m², or 8% of their mean surface energy. The records give the forms so found, but a film with no such start may have missed as much. One-shot gaps are wider than self-consistent ones by 10% in TiO2, 32% in CeO2, and within 5% of them in our other compounds that had both."], "members": [{"member": "monoclinic (P2₁/c), (-111)", "note": "It lies on another cut of the crystal than the one that breaks the fewest bonds, on which it ended higher or left its phase. Its cut leaves part of a rumpled layer on each face, so each of its layers here joins parts of two. Like films may lie on either cut, and a difference between them can be mainly due to that. The bare film that its change counts from lies on another cut of the crystal, so that change includes rearranging the film from one cut to the other. Its cut leaves two unlike faces.", "r²SCAN+rVV10": 9.94, "one-shot HSE06": 10.67, "HSE06": 10.84}, {"member": "monoclinic (P2₁/c), (111)", "note": "A film that we count as having left this phase is 0.16 J/m² lower in r²SCAN+rVV10. Any faces with which it leaves its phase are passed over, so its faces needn't be those that it has at other thicknesses.", "r²SCAN+rVV10": 10.08, "one-shot HSE06": 10.81, "HSE06": 10.96}, {"member": "polar orthorhombic (Pca2₁), (111)", "note": "Its faces have over 11 μC/cm² of uncancelled charge. It was cut through a plane of cations, which left at least one face grooved or stepped, with its outer plane only partly filled. Its layers here are equal groups of cations in order of their heights as cut, and one may span two planes. It's so thin that our marks say little about its phase. It lies on another cut of the crystal than the one that breaks the fewest bonds, on which it ended higher or left its phase. Like films may lie on either cut, and a difference between them can be mainly due to that. The bare film that its change counts from lies on another cut of the crystal, so that change includes rearranging the film from one cut to the other. Its polar shift is only rough, and can be off by up to 40% of the crystal's. It's taken from its middle cations' bonded anions alone, as the film is too thin or too rearranged for their whole cages."}, {"member": "tetragonal (P4₂/nmc), (101)", "note": "It has left its phase, as it was cut."}], "agreement": {"margin": 0.05, "all methods": {"on_each_member's_sign": {"agree": 2, "disagree": 0}, "on_each_pair's_order": {"agree": 1, "disagree": 0}}, "one-shot HSE06 against r²SCAN+rVV10": {"on_each_member's_sign": {"agree": 2, "disagree": 0}, "on_each_pair's_order": {"agree": 1, "disagree": 0}, "mean_difference": 0.73, "mean_absolute_difference_as_percent_of_the_mean_size": 7.3, "mean_absolute_difference_in_changes_between_members_as_percent_of_their_mean_size": 0.0}, "HSE06 against r²SCAN+rVV10": {"on_each_member's_sign": {"agree": 2, "disagree": 0}, "on_each_pair's_order": {"agree": 1, "disagree": 0}, "mean_difference": 0.89, "mean_absolute_difference_as_percent_of_the_mean_size": 8.9, "mean_absolute_difference_in_changes_between_members_as_percent_of_their_mean_size": 14.3}}}, {"quantity": "the energy of the change from the bare film, against free HF and H2O at 0 K, in eV for each (O replaced by 2 F)", "methods_and_checks": ["Single points, in VASP unless another code is named, on r²SCAN+rVV10 structures that the learned potential PET-MAD searched, at 0 K with static nuclei. One-shot HSE06 is HSE06's energy and levels on r²SCAN+rVV10's orbitals, without self-consistency. It hasn't been checked against measurements. A search with twice the effort, from another seed, found a lower form, by over 0.02 J/m², in 3 of 34 films with an ending or moved ions that keep their phase. The largest gain was 0.09 J/m², or 8% of their mean surface energy. The records give the forms so found, but a film with no such start may have missed as much."], "members": [{"member": "monoclinic (P2₁/c), (-111)", "note": "It lies on another cut of the crystal than the one that breaks the fewest bonds, on which it ended higher or left its phase. Its cut leaves part of a rumpled layer on each face, so each of its layers here joins parts of two. Like films may lie on either cut, and a difference between them can be mainly due to that. The bare film that its change counts from lies on another cut of the crystal, so that change includes rearranging the film from one cut to the other. Its cut leaves two unlike faces.", "r²SCAN+rVV10": -1.731, "r²SCAN": -1.679, "PBEsol": -1.477, "LDA": -1.706, "one-shot HSE06": -1.49, "HSE06": -1.492}, {"member": "monoclinic (P2₁/c), (111)", "note": "A film that we count as having left this phase is 0.16 J/m² lower in r²SCAN+rVV10. Any faces with which it leaves its phase are passed over, so its faces needn't be those that it has at other thicknesses.", "r²SCAN+rVV10": -1.808, "r²SCAN": -1.725, "PBEsol": -1.512, "LDA": -1.819, "one-shot HSE06": -1.495, "HSE06": -1.497}, {"member": "polar orthorhombic (Pca2₁), (111)", "note": "Its faces have over 11 μC/cm² of uncancelled charge. It was cut through a plane of cations, which left at least one face grooved or stepped, with its outer plane only partly filled. Its layers here are equal groups of cations in order of their heights as cut, and one may span two planes. It's so thin that our marks say little about its phase. It lies on another cut of the crystal than the one that breaks the fewest bonds, on which it ended higher or left its phase. Like films may lie on either cut, and a difference between them can be mainly due to that. The bare film that its change counts from lies on another cut of the crystal, so that change includes rearranging the film from one cut to the other. Its polar shift is only rough, and can be off by up to 40% of the crystal's. It's taken from its middle cations' bonded anions alone, as the film is too thin or too rearranged for their whole cages.", "r²SCAN+rVV10": -1.85, "r²SCAN": -1.813, "PBEsol": -1.61, "LDA": -1.84, "one-shot HSE06": -1.664, "HSE06": -1.667}, {"member": "tetragonal (P4₂/nmc), (101)", "note": "It has left its phase, as it was cut.", "r²SCAN+rVV10": -1.908, "r²SCAN": -1.869, "PBEsol": -1.636, "LDA": -1.893, "one-shot HSE06": -1.707, "HSE06": -1.709}], "agreement": {"margin": 0.03, "all methods": {"on_each_member's_sign": {"agree": 4, "disagree": 0}, "on_each_pair's_order": {"agree": 3, "disagree": 0, "too_close_to_tell": 3}}, "r²SCAN against r²SCAN+rVV10": {"on_each_member's_sign": {"agree": 4, "disagree": 0}, "on_each_pair's_order": {"agree": 6, "disagree": 0}, "mean_difference": 0.0528, "mean_absolute_difference_as_percent_of_the_mean_size": 2.9, "mean_absolute_difference_in_changes_between_members_as_percent_of_their_mean_size": 26.4}, "PBEsol against r²SCAN+rVV10": {"on_each_member's_sign": {"agree": 4, "disagree": 0}, "on_each_pair's_order": {"agree": 5, "disagree": 0, "too_close_to_tell": 1}, "mean_difference": 0.266, "mean_absolute_difference_as_percent_of_the_mean_size": 14.6, "mean_absolute_difference_in_changes_between_members_as_percent_of_their_mean_size": 32.5}, "LDA against r²SCAN+rVV10": {"on_each_member's_sign": {"agree": 4, "disagree": 0}, "on_each_pair's_order": {"agree": 5, "disagree": 0, "too_close_to_tell": 1}, "mean_difference": 0.00975, "mean_absolute_difference_as_percent_of_the_mean_size": 0.8, "mean_absolute_difference_in_changes_between_members_as_percent_of_their_mean_size": 19.7}, "one-shot HSE06 against r²SCAN+rVV10": {"on_each_member's_sign": {"agree": 4, "disagree": 0}, "on_each_pair's_order": {"agree": 5, "disagree": 0, "too_close_to_tell": 1}, "mean_difference": 0.235, "mean_absolute_difference_as_percent_of_the_mean_size": 12.9, "mean_absolute_difference_in_changes_between_members_as_percent_of_their_mean_size": 73.5}, "HSE06 against r²SCAN+rVV10": {"on_each_member's_sign": {"agree": 4, "disagree": 0}, "on_each_pair's_order": {"agree": 5, "disagree": 0, "too_close_to_tell": 1}, "mean_difference": 0.233, "mean_absolute_difference_as_percent_of_the_mean_size": 12.8, "mean_absolute_difference_in_changes_between_members_as_percent_of_their_mean_size": 74.0}}}, {"quantity": "the mean surface stress, in N/m", "methods_and_checks": ["Single points, in VASP unless another code is named, on r²SCAN+rVV10 structures that the learned potential PET-MAD searched, at 0 K with static nuclei. One-shot HSE06 is HSE06's energy and levels on r²SCAN+rVV10's orbitals, without self-consistency. It hasn't been checked against measurements. A search with twice the effort, from another seed, found a lower form, by over 0.02 J/m², in 3 of 34 films with an ending or moved ions that keep their phase. The largest gain was 0.09 J/m², or 8% of their mean surface energy. The records give the forms so found, but a film with no such start may have missed as much."], "members": [{"member": "monoclinic (P2₁/c), (-111)", "note": "It lies on another cut of the crystal than the one that breaks the fewest bonds, on which it ended higher or left its phase. Its cut leaves part of a rumpled layer on each face, so each of its layers here joins parts of two. Like films may lie on either cut, and a difference between them can be mainly due to that. The bare film that its change counts from lies on another cut of the crystal, so that change includes rearranging the film from one cut to the other. Its cut leaves two unlike faces.", "r²SCAN+rVV10": 0.21}, {"member": "monoclinic (P2₁/c), (111)", "note": "A film that we count as having left this phase is 0.16 J/m² lower in r²SCAN+rVV10. Any faces with which it leaves its phase are passed over, so its faces needn't be those that it has at other thicknesses.", "r²SCAN+rVV10": -0.64}, {"member": "polar orthorhombic (Pca2₁), (111)", "note": "Its faces have over 11 μC/cm² of uncancelled charge. It was cut through a plane of cations, which left at least one face grooved or stepped, with its outer plane only partly filled. Its layers here are equal groups of cations in order of their heights as cut, and one may span two planes. It's so thin that our marks say little about its phase. It lies on another cut of the crystal than the one that breaks the fewest bonds, on which it ended higher or left its phase. Like films may lie on either cut, and a difference between them can be mainly due to that. The bare film that its change counts from lies on another cut of the crystal, so that change includes rearranging the film from one cut to the other. Its polar shift is only rough, and can be off by up to 40% of the crystal's. It's taken from its middle cations' bonded anions alone, as the film is too thin or too rearranged for their whole cages."}, {"member": "tetragonal (P4₂/nmc), (101)", "note": "It has left its phase, as it was cut."}]}]}